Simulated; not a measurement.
{"formula": "LiAgThTe3", "space_group": "Cmcm", "property": "relaxed structure and formation energy", "method": {"name": "r²SCAN+rVV10", "program": "our DFT code"}, "notes": ["A learned potential took the relaxation's first steps, and DFT finished it. No distortion of lower symmetry was looked for, except any that an order of spins or orbitals brings, so the crystal may be unstable against one.", "The values with spin–orbit coupling rest on a further run, with no atom moved. All the others leave it out. In our tests on ThN and ThTe, the coupling raised the formation energy by 0.01 eV per atom in our DFT code, but by 0.06 and 0.03 in VASP.", "The hull is built from a list of measured and predicted phases of these elements, in the same method. Most of those were relaxed by a learned potential and then loosely by DFT, which in a few left the potential's cell as it was.", "In our tests the cohesive energies of 22 transition metals missed by 0.4 eV per atom on average, and a compound carries its elements' errors in proportion.", "In our tests the cohesive energies of Th to Cm missed by up to 1 eV per atom.", "A label such as Te1 counts that element's sites, in the structure's order.", "The formation energy is relative to bcc Li, fcc Ag, fcc Th and trigonal Te.", "Our list of phases has no other structure of this formula, so none was compared.", "Thorium has no stable isotope, so this crystal is radioactive.", "r²SCAN+rVV10 puts Cu's and Ag's filled d levels too high, so such a compound's gap is typically 0.6 to 1.1 eV too narrow, and can close."], "caution": "Some of these results are doubtful; see the notes after them.", "structure": {"cell": {"a": 4.356, "b": 14.465, "c": 11.462}, "sites": [["Li", "4c", 0, 0.2047, 0.25], ["Ag", "4c", 0, 0.5209, 0.25], ["Th", "4a", 0, 0, 0], ["Te", "4c", 0, 0.9004, 0.25], ["Te", "8f", 0, 0.3536, 0.5673]], "relaxed_in": "r²SCAN+rVV10", "before_relaxation": {"source": "a calculated one from the Open Quantum Materials Database", "space_group": "Cmcm", "cell": {"a": 4.372, "b": 14.806, "c": 11.503}, "sites": [["Li", "4c", 0, 0.1701, 0.25], ["Ag", "4c", 0, 0.5224, 0.25], ["Th", "4a", 0, 0, 0], ["Te", "4c", 0, 0.9042, 0.25], ["Te", "8f", 0, 0.3544, 0.5645]]}}, "values": {"formation_energy_eV_per_atom": -0.992, "energy_above_hull_meV_per_atom": 45, "cohesive_energy_eV_per_atom": 4.1, "band_gap_eV": 1.14, "gap_is_direct": true, "least_direct_gap_eV": 1.14, "density_g_per_cm3": 6.71, "volume_Å3_per_atom": 30.09, "magnetic_order": "none", "formation_energy_with_spin_orbit_eV_per_atom": -0.988, "band_gap_with_spin_orbit_eV": 1.07, "least_direct_gap_with_spin_orbit_eV": 1.07, "dimensions_of_bonding": 3, "is_polar": false, "nearest_neighbours_Å": {"Ag–Te": 2.77, "Th–Te": 3.13, "Li–Te": 3.14}, "neighbours": {"Li": "6 Te (4 at 3.14 and 2 at 3.57 Å) and 2 Ag at 3.44 Å [LiTe₆ trigonal prism; 2 more Te at 4.23 Å]", "Ag": "4 Te (2 at 2.77 and 2 at 2.79 Å), 2 Li at 3.44 Å and 4 Th at 3.61 Å [AgTe₄ tetrahedron, angles 98 to 114°]", "Th": "6 Te (4 at 3.13 and 2 at 3.21 Å) and 4 Ag at 3.61 Å [ThTe₆ octahedron, angles 85 to 95°]", "Te1": "2 Ag at 2.79 Å (103° apart), 2 Th at 3.21 Å and 2 Li at 3.57 Å", "Te2": "1 Ag at 2.77 Å, 2 Th at 3.13 Å and 2 Li at 3.14 Å"}, "lowest_mixture_of_other_formulas": [{"formula": "Th2Te5", "space_group": "C2/m", "share_of_atoms": 0.583, "formation_energy_eV_per_atom": -1.272, "structure_is_by_analogy": true}, {"formula": "Li2Te", "space_group": "Fm-3m", "share_of_atoms": 0.25, "formation_energy_eV_per_atom": -1.178, "structure_is_from": "the Materials Project"}, {"formula": "Ag", "share_of_atoms": 0.167}], "energy_above_that_mixture_meV_per_atom": 45}, "notes_on_the_results": {"notes": ["The crystal's relaxation moved far from the starting structure.", "Through its 6 Te, Li shares faces with 2 Li, edges with 3 Ag and 2 Th, and corners with 2 Ag and 8 Th. Through its 4 Te, Ag shares edges with 3 Li and 4 Th, and corners with 2 Li and 2 Ag (Ag–Te–Ag 103°). Through its 6 Te, Th shares edges with 2 Li, 4 Ag and 2 Th, and corners with 8 Li and 2 Th (Th–Te–Th 127°).", "The crystal's strongest bonds, judged by their lengths, formed layers before its relaxation, and now form a three-dimensional network. A bond that joins them, Li–Te, has shortened from 4.10 to 3.57 Å.", "No moments survive from a start with parallel spins.", "The band gap is direct, at the zone-boundary point k = (0, 1, 0). Here k is in the reciprocal axes of the conventional cell."], "on_the_method": {"known_error": "On compounds with a large volume per atom in our tests, it missed measured formation enthalpies by 0.06 eV per atom and volumes by 1.7% on average. Its competing phases and elements may have used any of our builds. Put on one zero, their energies agreed within 0.13 meV per atom in nine of ten, but about one magnetic run in fifty ended in another state."}}, "run_times": {"relaxation_and_ground_state": ["The learned potential PET-MAD, first guess at the structure, which DFT may not use (12 atoms): 12 s on 4 vCPUs (AMD EPYC).", "Our DFT code, r²SCAN+rVV10 single point, 2 runs (12 atoms, 24 k-points): 9 s and 17 s (spin-polarised) on 4 vCPUs (Intel Xeon).", "Our DFT code, r²SCAN+rVV10 relaxation (12 atoms, 24 k-points, 9 steps): 49 s on 4 vCPUs (Intel Xeon).", "Our DFT code, r²SCAN+rVV10 relaxation (12 atoms, 120 k-points, 2 steps): 12 s on 16 vCPUs (Intel Xeon).", "Our DFT code, r²SCAN+rVV10 single point with band energies (12 atoms, 24 k-points, bands at 56 k-points): 15 s on 16 vCPUs (Intel Xeon).", "Our DFT code, r²SCAN+rVV10 single point with band energies (12 atoms, 24 k-points, bands at 4 k-points): 13 s on 4 vCPUs (Intel Xeon).", "Our DFT code, r²SCAN+rVV10+SOC single point with band energies (12 atoms, 24 k-points, bands at 10 k-points): 16 s on 16 vCPUs (Intel Xeon).", "Together these used 18 vCPU-minutes."]}}